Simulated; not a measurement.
{"formula": "BaSi", "space_group": "Cmcm", "property": "electric field gradients and quadrupole couplings", "method": {"name": "r²SCAN", "program": "dft", "known_error": "In our tests on 74 crystals, 83 quadrupole couplings of various elements lay typically 10% from the measured ones, and within 25% four times in five, though small ones can be far off."}, "notes": ["The gradients are for atoms at rest. Vzz is the tensor's principal value of largest size. A coupling is the size of eQVzz/h, for the isotope's tabulated quadrupole moment Q (Stone, IAEA, INDC(NDS)-0833, 2021). A site's number counts its element's sites in the structure's order.", "The remaining notes are on the crystal's structure and ground state.", "A crystal with this formula and space group has been made, but this one began from another, predicted structure, and needn't have the same arrangement of atoms."], "caution": "Some of these results are doubtful; see the notes after them.", "values": {"sites": {"Ba1": {"Vzz_1e21_V_per_m2": 15.6, "asymmetry": 0.18, "Vzz_axis": "along b", "isotope": "137Ba", "quadrupole_coupling_size_MHz": 88.9, "highest_NQR_line_MHz": 44.7}, "Ba2": {"Vzz_1e21_V_per_m2": -5.51, "asymmetry": 0.92, "Vzz_axis": "along c", "isotope": "137Ba", "quadrupole_coupling_size_MHz": 31.4, "highest_NQR_line_MHz": 17.8}, "Si": {"Vzz_1e21_V_per_m2": -2.63, "asymmetry": 0.97}}}, "structure": {"cell": {"a": 5.108, "b": 13.902, "c": 7.132}, "sites": [["Ba", "4c", 0, 0.0548, 0.25], ["Ba", "4c", 0, 0.7754, 0.25], ["Si", "8f", 0, 0.4194, 0.0781]], "relaxed_in": "r²SCAN", "starting_structure": "a calculated one from the Alexandria database"}, "ground_state": {"method": "r²SCAN", "program": "dft", "energy_above_hull_meV_per_atom": 13, "magnetic_order": "none"}, "notes_on_the_results": {"notes": ["At Si, a coarser mesh of k-points may change the gradient by up to a quarter, or by 0.04 × 10²¹ V/m² where it is small.", "Where the asymmetry is near 1, Vzz's sign and axis say little.", "The remaining notes are on the crystal's structure and ground state.", "The crystal lies 13 meV per atom above another structure of this formula, a measured one (COD 2311051) in space group Cmcm too but with its atoms arranged differently."]}, "run_times": {"this_property": ["r²SCAN single point with electric field gradients, 2 runs (8 atoms): 6 s (756 k-points) and 21 s (1,728 k-points) on 16 vCPUs."]}}